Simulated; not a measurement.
{"formula": "Sc3Zn4Ge2", "space_group": "P-62m", "property": "orbital make-up of the electronic states", "method": {"name": "r²SCAN, with Löwdin's projections of the states", "program": "our DFT code", "known_error": "In our tests on 61 crystals, our DFT code and VASP agreed within 0.05 eV on a centre and 1 point on a share nine times in ten, but another choice of orbitals often changes a share by 10 to 60% of itself, and typically moves a centre by 0.1 eV, or by 0.3 for an early metal's d and 0.7 for a metal's p."}, "notes": ["Our DFT code projects the states on free atoms' orbitals, made orthogonal by Löwdin's method, and our own script averages over energy, so counts and shares are approximate.", "A shell's centre is the mean energy of the middle 80% of its filled states, over all its element's atoms, and its marks are the means around their 10% and 90% points. Its count includes its share of the bonds, so a formally empty shell has one too.", "In our tests against measurement (in arXiv:1505.05245 and arXiv:2007.11150), r²SCAN put the d states of Zn and Cd 1.6 to 3.2 eV too high.", "Energies are from the Fermi level, and states are counted down to −17 eV. A shell may have gaps between its marks, so its centre is a mean and needn't be a level. Weight in a distant band can pull a mark far out, and the centre too.", "Densities of states are of both spins, and are converged to about 5%, except beside narrow peaks and in dips. Those at the Fermi level are averaged over about 0.1 eV, so beside a steep edge they take in its tail.", "The rest of the states lies in shells that aren't named, such as most elements' outer s, or in no orbital, as between the atoms. Most metals' empty p shells aren't projected on, so their neighbours' counts and shares take in part of that weight.", "The d shell of Sc is wide enough to take in part of the neighbours' states, so its weight in the filled states and at the Fermi level can be too high."], "structure": {"cell": {"a": 6.55, "c": 4.085}, "sites": [["Sc", "3f", 0.4294, 0, 0], ["Zn", "1a", 0, 0, 0], ["Zn", "3g", 0.7622, 0, 0.5], ["Ge", "2d", "1/3", "2/3", 0.5]], "relaxed_in": "r²SCAN", "starting_structure": "a guess, made by putting other elements into another crystal's structure, and relaxing or resizing it with learned potentials"}, "values": {"filled_shells": {"Sc 3d": {"electrons_per_atom": 2.1, "centre_eV": -2.27, "lower_mark_eV": -6.6, "upper_mark_eV": -0.4}, "Zn 3d": {"electrons_per_atom": 9.9, "centre_eV": -8.05, "lower_mark_eV": -8.6, "upper_mark_eV": -7.6}, "Ge 4s": {"electrons_per_atom": 1.5, "centre_eV": -9.52, "lower_mark_eV": -10.9, "upper_mark_eV": -5.4}, "Ge 4p": {"electrons_per_atom": 3.7, "centre_eV": -3.37, "lower_mark_eV": -6.4, "upper_mark_eV": -1.7}}, "states_at_the_fermi_level_per_eV_per_atom": 0.39, "mean_states_per_eV_per_atom_in_ranges_from_the_fermi_level": {"−1.5 to 0 eV": 0.26, "−0.3 to 0 eV": 0.29, "0 to 0.3 eV": 0.45, "0 to 1.5 eV": 0.62}, "shares_at_the_fermi_level_percent": {"Sc 3d": 69, "Ge 4p": 7, "Zn 3d": 1, "Ge 4s": 1, "the rest": 22}, "states_at_the_fermi_level_per_eV_per_atom_of_its_element": {"Sc 3d": 0.81, "Zn 3d": 0.011, "Ge 4s": 0.01, "Ge 4p": 0.13}}, "ground_state": {"method": "r²SCAN", "program": "our DFT code", "energy_above_hull_meV_per_atom": 0, "magnetic_order": "none"}, "notes_on_the_results": {"notes": ["Within 1.5 eV of the Fermi level the density of states, per eV and atom and averaged over about 0.1 eV, is highest (1.02) at +0.85 eV. It stays above half of that from +0.43 to +1.18 eV. Within 1.5 eV of the Fermi level it is lowest (0.16) at −0.60 eV."]}, "run_times": {"this_property": ["Our DFT code, r²SCAN single point with density of states (9 atoms, 324 k-points, 2,304-point k-mesh for the density of states): 21 s on 16 vCPUs (AMD EPYC)."]}}